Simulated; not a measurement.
{"formula": "Ca2MnRh4Sb3", "space_group": "P-4m2", "property": "Bader charges", "method": {"name": "r²SCAN, with Bader's analysis of the density", "program": "our DFT code", "known_error": "In our tests on over 100 crystals, our DFT code's and VASP's mean charges of an element differed by 0.01 e in the median, and by about 0.3 e at most, in perchlorates, where our DFT code's match a calculation with all the electrons."}, "notes": ["Sites are numbered by element in the order of the structure's list, and are given only where an element's atoms differ by 0.05 e or more.", "A Bader charge is not an oxidation state: in a salt it's usually smaller, and in an alloy it also counts how the atoms share the space.", "Our own script averages the atoms' charges, and gives any maximum of the density on a bond between two like atoms of a non-metal or metalloid to those atoms.", "Electrons between the atoms, as in an electride, count as an atom's unless the density has a maximum there.", "The values leave out spin–orbit coupling.", "The remaining notes are on the crystal's structure and ground state.", "r²SCAN can give a metal moments that are too large, or that the real one lacks, and can choose the wrong order."], "values": {"mean_charges_e": {"Ca": 1.44, "Mn": 0.7, "Rh": -0.89, "Sb": 0.0}, "charges_of_unlike_sites_e": {"Rh1": -0.6, "Rh2": -0.6, "Rh3": -1.18}, "mean_basin_volumes_Å3": {"Ca": 14.1, "Mn": 13.9, "Rh": 22.5, "Sb": 23.6}}, "structure": {"cell": {"a": 4.319, "c": 10.887}, "sites": [["Ca", "2g", 0, 0.5, 0.2465], ["Mn", "1a", 0, 0, 0], ["Rh", "1c", 0.5, 0.5, 0.5], ["Rh", "1d", 0, 0, 0.5], ["Rh", "2g", 0, 0.5, 0.87], ["Sb", "1b", 0.5, 0.5, 0], ["Sb", "2g", 0, 0.5, 0.6358]], "relaxed_in": "r²SCAN", "starting_structure": "a calculated one from the Alexandria database"}, "ground_state": {"method": "r²SCAN", "program": "our DFT code", "energy_above_hull_meV_per_atom": 39, "magnetic_order": "antiferromagnetic"}, "run_times": {"this_property": ["Our DFT code, r²SCAN single point with Bader charges (20 atoms, 243 k-points, spin-polarised): 94 s on 16 vCPUs (AMD EPYC)."]}}